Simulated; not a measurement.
{"formula": "CsSrTiF6", "space_group": "Imma", "property": "band gap", "method": {"name": "HSE06, without phonons or spin–orbit coupling", "program": "dft", "known_error": "In our tests on 44 magnetic insulators of 3d metals, HSE06 missed the measured gap, mostly an edge of absorption, by 0.7 eV on average, and was usually too wide."}, "notes": ["Excitations within a partly filled d shell can absorb light far below this gap.", "Coordinates of k are in the reciprocal axes of the conventional cell.", "The remaining notes are on the crystal's structure and ground state.", "r²SCAN+U can choose the wrong magnetic order, or give one to a crystal that really has none.", "A U can give moments to a compound with one d electron that really has none, as it does the metal SrVO₃, and VO₂, whose ions really pair."], "caution": "The crystal's structure or ground state is in some doubt; see the notes after the results.", "structure": {"cell": {"a": 7.641, "b": 8.117, "c": 10.451}, "sites": [["Cs", "4e", 0, 0.25, 0.5996], ["Sr", "4a", 0, 0, 0], ["Ti", "4c", 0.25, 0.25, 0.25], ["F", "4e", 0, 0.25, 0.1837], ["F", "4e", 0, 0.25, 0.8855], ["F", "16j", 0.2244, 0.0762, 0.3776]], "relaxed_in": "r²SCAN+U (U = 1.4 eV on Ti)", "starting_structure": "a calculated one from the Alexandria database"}, "values": {"band_gap_eV": 3.24, "gap_type": "direct", "valence_top_at": "zone-boundary point k = (0, 0, 1)", "conduction_bottom_at": "zone-boundary point k = (0, 0, 1)", "least_direct_gap_eV": 3.24, "sizes_of_the_largest_moments_within_atomic_spheres_μB": {"Ti": 0.71}}, "ground_state": {"method": "r²SCAN+U", "program": "dft", "energy_above_hull_meV_per_atom": 41, "band_gap_eV": 2.0, "magnetic_order": "ferromagnetic", "kind_of_order_is_decided_in_this_method": false}, "notes_on_the_results": {"notes": ["Both edges belong to the majority spin.", "The remaining notes are on the crystal's structure and ground state.", "The crystal's relaxation moved far from the starting structure.", "The magnetic order is undecided, since the lowest states are too close to rank with confidence."]}, "run_times": {"this_property": ["HSE06 single point with band energies (18 atoms, 3×3×3 k-mesh, bands at 5 k-points, spin-polarised): 72 s on 16 vCPUs (Intel Xeon)."]}}